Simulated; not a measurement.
{"formula": "Na2SnF6", "space_group": "P4_2/mnm", "property": "band gap under pressure", "method": {"name": "r²SCAN, from cells of slightly less and more volume with the shape and atoms relaxed, at 0 K", "program": "dft", "known_error": "In our tests of r²SCAN on nine mostly stiff crystals without moments, the gap's dE/d ln V was on average 1.0 eV from the measured one and its dE/dP 7 meV per GPa, though a soft crystal's error per GPa can be many times that."}, "notes": ["The slopes leave out spin–orbit coupling, which can change them.", "The remaining notes are on the crystal's structure and ground state.", "The gap of a halide in r²SCAN is typically 25 to 35% too narrow, by our tests."], "values": {"gap_slope_with_pressure_meV_per_GPa": 52.9, "gap_slope_with_log_volume_eV": -2.18, "least_direct_gap_slope_with_log_volume_eV": -2.18, "hydrostatic_bulk_modulus_GPa": 41.3}, "structure": {"cell": {"a": 5.043, "c": 10.069}, "sites": [["Na", "4e", 0, 0, 0.3363], ["Sn", "2a", 0, 0, 0], ["F", "4f", 0.2772, 0.2772, 0], ["F", "8j", 0.3135, 0.3135, 0.3549]], "relaxed_in": "r²SCAN", "starting_structure": "a calculated one from the Materials Project"}, "ground_state": {"method": "r²SCAN", "program": "dft", "energy_above_hull_meV_per_atom": 0, "band_gap_eV": 6.2, "band_gap_with_spin_orbit_eV": 6.21, "magnetic_order": "none"}, "notes_on_the_results": {"notes": ["With 2% less and more volume (steps of 0.02 in ln V), and the shape and atoms relaxed, the pressure changes by +0.88 and −0.78 GPa, which is a bulk modulus of 41.3 GPa. Each 1% of volume changes a by 0.36% and c by 0.29%.", "The r²SCAN gap changes by +45 meV when squeezed and by −42 meV when stretched, so dE/d ln V is −2.18 eV and dE/dP is 52.9 meV per GPa.", "The gap stays direct, so the least direct gap has nearly the same slope."]}, "run_times": {"this_property": ["r²SCAN relaxation in a fixed cell, 5 runs (18 atoms, 144 k-points): from 7 s (1 step) to 13 s (4 steps) on 16 vCPUs (AMD EPYC), summing to 50 s.", "r²SCAN single point with band energies, 3 runs (18 atoms, 75 k-points, bands at 15 k-points): 10 to 13 s each on 4 vCPUs (AMD EPYC), summing to 34 s.", "Together these used 16 vCPU-minutes."]}}